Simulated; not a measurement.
{"formula": "Ag2ZnSnS4", "space_group": "I-42m", "property": "surface energy and band edges", "of": {"face": "(0 0 1)", "termination": "half a plane of Ag, with 2 S at 1.65 Å beneath it as cut"}, "method": {"name": "r²SCAN on a slab, with HSE06 for the band edges that are marked so", "program": "dft", "known_error": "In our tests on ten faces, ionisation energies were on average 0.4 eV off in HSE06 and 0.8 in r²SCAN, and up to 1.1 and 1.7 too low (MgO), and seven faces' affinities 0.3 and 0.4 eV off on average, and up to 0.9 and 1.2; the surface energy is untested."}, "notes": ["The cut leaves half of one plane on each side, and a face that ends in a whole plane can have very different values.", "The cut breaks 13.3 Ag–S (2.55 Å) bonds per nm², for the two new faces together.", "The slab is bare and stoichiometric. A learned potential (PET-OMat) chose its cut and starting positions, from which r²SCAN relaxed it, with its middle held. A reconstruction may have been missed.", "The values leave out spin–orbit coupling.", "The remaining notes are on the crystal's structure and ground state.", "A real form can lie above another if it is made at high pressure or temperature. DFT can also misrank two forms, as r²SCAN puts rutile above anatase, and hcp Co above bcc.", "r²SCAN puts Cu's and Ag's filled d levels too high, so such a compound's gap is typically 0.6 to 1.1 eV too narrow, and can close."], "caution": "Some of these results are doubtful; see the notes after them.", "values": {"surface_energy_J_per_m2": 0.38, "ionisation_energy_eV": 5.16, "electron_affinity_eV": 4.49, "ionisation_energy_hse06_eV": 5.57, "electron_affinity_hse06_eV": 4.22, "gap_at_face_eV": 0.67, "tensile_surface_stress_averaged_over_directions_N_per_m": -0.4, "outer_atoms_move_out_from_slab_middle_A": {"Ag": -1.15}}, "structure": {"cell": {"a": 5.48, "c": 12.211}, "sites": [["Ag", "4d", 0, 0.5, 0.25], ["Zn", "2a", 0, 0, 0], ["Sn", "2b", 0, 0, 0.5], ["S", "8i", 0.2443, 0.2443, 0.1145]], "relaxed_in": "r²SCAN", "starting_structure": "a calculated one from the Materials Project", "slab": {"atoms": 32, "thickness_A": 24.4, "surface_cell": {"a": 5.48, "b": 5.48, "gamma": 90.0}}}, "ground_state": {"method": "r²SCAN", "program": "dft", "energy_above_hull_meV_per_atom": 20, "magnetic_order": "none"}, "notes_on_the_results": {"notes": ["Relaxing moves Ag atoms by up to 1.1 Å, so the values are of a face that has rearranged, and may no longer end as it was cut.", "The remaining notes are on the crystal's structure and ground state.", "The crystal lies 20 meV per atom above another structure of this formula, one from Alexandria in space group I-4."]}, "run_times": {"this_property": ["The learned potential PET-OMat, first guess at the structure, which DFT may not use (8 atoms): 8 s on 4 vCPUs (Intel Xeon).", "The learned potential PET-OMat, screening and relaxations of candidate slabs, 3 runs (at most 128 atoms): from 31 s (1 face) to 3.1 min (13 faces) on 16 vCPUs (Intel Xeon), summing to 4.3 min.", "r²SCAN relaxation in a fixed cell, 10 runs (cell with vacuum): from 76 s (24 atoms, 20 k-points, 7 steps) to 1.8 h (80 atoms, 12 k-points, 28 steps) on 16 vCPUs (AMD EPYC), summing to 2.7 h.", "r²SCAN single point, 14 runs: from 26 s (48 atoms, 6 k-points, cell with vacuum) to 6.0 min (80 atoms, 12 k-points, cell with vacuum) on 16 vCPUs (AMD EPYC), summing to 26 min.", "r²SCAN single point, 9 runs: from 9 s (8 atoms, 6×6×6 k-mesh) to 1.8 min (24 atoms, 16 k-points, cell with vacuum) on 4 vCPUs, summing to 5.3 min.", "r²SCAN single point (80 atoms, 48 k-points, cell with vacuum): 5.7 min on 32 vCPUs (AMD EPYC).", "r²SCAN single point with band energies, 5 runs (cell with vacuum): from 2.5 min (32 atoms, 36 k-points, bands at 28 k-points) to 20 min (80 atoms, 12 k-points, bands at 17 k-points) on 16 vCPUs, summing to 42 min.", "r²SCAN single point with band energies, 2 runs (8 atoms, bands at 1 k-point): 5 s (75 k-points) and 7 s (147 k-points) on 4 vCPUs (AMD EPYC).", "HSE06 single point with band energies (8 atoms, 75 k-points, bands at 1 k-point): 45 s on 16 vCPUs (Intel Xeon).", "HSE06 single point, 5 runs (cell with vacuum): from 3.8 min (24 atoms, 9 k-points) to 4.0 h (48 atoms, 6 k-points) on 16 vCPUs, summing to 4.9 h.", "Together these used 144 vCPU-hours.", "These runs were for 5 cuts of its faces together."]}}